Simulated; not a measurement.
{"material": "monolayer SnS₂ on Y(0001)", "family": "contacts to monolayer semiconductors", "design": {"channel": "SnS2", "contact": "Y", "face": null}, "system": "monolayer SnS₂ on Y(0001)", "channel": "SnS₂", "contact": "Y", "contact_structure": "hcp", "contact_face": "(0001)", "method": "One unstrained sheet on a slab of the contact, relaxed in r²SCAN+rVV10 by our DFT code, with 0.1 eV of Gaussian smearing, from a structure that the learned potential PET-MAD had chosen and relaxed. The free sheet's HSE06 band edges, with spin–orbit shifts from r²SCAN in VASP, are placed by the electrostatic potential at the sheet's innermost atoms. The values are the cells' weighted mean.", "check_against_measurements": {"summary": "Against published spectra of 18 monolayers on clean conductors (such as those of Bruix et al.), hole barriers were 0.20 eV off (root mean square, and 0.64 at worst), and the change from one channel to another 0.13 eV off, while three monolayer transistors' electron barriers (Xing et al. and Liu et al.) were 0.16 to 0.63 eV under the calculated ones. The change from one contact to another is much less sure: in those spectra it was 0.23 eV off, no better than predicting no change (0.20), and in devices, mostly of thicker flakes that were calculated as one sheet, it was 0.34 eV off against 0.42, a gain that rests on one laboratory's series, with only 5 of 14 large calculated changes measured at half their size or more. One more measured contact gave no result, as its relaxation didn't settle. A later comparison, with one spectrum each of MoSSe, WSSe, PtTe₂, phosphorene, arsenene and PbI₂ (such as that of Sakano et al.), was worse: their hole barriers were 0.38 eV off (0.73 for phosphorene), and a change of channel 0.41 eV, against 0.73 for predicting none. Beyond those, only the dichalcogenides of Mo and W, PtSe₂, InSe and GaSe were compared. The other properties, the metallic compounds and most of the other contacts weren't.", "properties": {"electron barrier": {"bar": "missed, with an error of 0.23 eV in a change of contact in spectra, against 0.20 for predicting no change, though it met the bar in devices and, over all the spectra, for a change of channel", "least_change_taken_as_resolved": "0.45 eV"}, "hole barrier": {"bar": "missed, with an error of 0.23 eV in a change of contact in spectra, against 0.20 for predicting no change, though it met the bar in devices and, over all the spectra, for a change of channel", "least_change_taken_as_resolved": "0.45 eV"}}, "failed": {"a barrier's change between two contacts, against spectra": "an error in a change of 0.23 eV, against a bar of 0.40 and 0.20 for predicting no change, though it beat that against devices"}}, "limits": "This is an ideal, clean and static contact to an undoped sheet, unlike a metal that is evaporated straight onto one. The free sheet's edges are moved rigidly, which leaves out the contact's screening of the gap and the mixing of their states. Barriers read from transistors can be far lower. Only pure Fe, Co and Ni have spin, and no charge density wave is looked for, though a contact's free top layer can relax into one. The sheet can shift one thin slab's work function by up to about 0.3 eV.", "caution": "Some of these results are doubtful; see the notes after them.", "definitions": "The electron barrier is the sheet's conduction edge less the Fermi level, and the hole barrier the Fermi level less its valence edge. The spacing is between the two facing planes of atoms. The work of separation parts the two without letting either relax.", "free_sheet": {"structure": "1T", "lattice_A": [3.655, 3.655], "ionisation_energy_eV": 7.399, "electron_affinity_eV": 4.935}, "values": {"electron_barrier_eV": 1.386, "hole_barrier_eV": 1.078, "work_function_of_slab_underside_eV": 3.331, "vacuum_level_change_on_adding_sheet_eV": 3.031, "rigid_work_of_separation_J_per_m2": 9.269, "spacing_between_outer_planes_A": 1.449}, "cells": [{"contact_thickness": "4 planes", "contact_strains": [-0.0036, -0.0036], "area_A2": 11.57, "weight": 0.5, "values": {"electron_barrier_eV": 1.391, "hole_barrier_eV": 1.072, "work_function_of_slab_underside_eV": 3.312, "vacuum_level_change_on_adding_sheet_eV": 3.055, "rigid_work_of_separation_J_per_m2": 9.277, "spacing_between_outer_planes_A": 1.448}, "largest_force_eV_per_A": 0.02, "structure_from_learned_potential": {"cell_A": [[3.655, 0.0, 0.0], [-1.828, 3.165, 0.0], [0.0, 0.0, 28.946]], "symbols": ["Sn", "S", "S", "Y", "Y", "Y", "Y"], "positions_A": [[1.837, 1.053, 20.482], [1.835, 3.165, 21.946], [3.662, 2.108, 17.182], [0.006, -0.002, 15.739], [0.0, 2.11, 12.577], [0.0, 0.0, 9.749], [0.0, 2.11, 7.0]]}, "structure_after_dft": {"cell_A": [[3.655, 0.0, 0.0], [-1.828, 3.165, 0.0], [0.0, 0.0, 28.946]], "symbols": ["Sn", "S", "S", "Y", "Y", "Y", "Y"], "positions_A": [[1.837, 1.055, 20.475], [1.837, 3.165, 21.945], [3.659, 2.11, 17.251], [0.003, -0.001, 15.802], [0.0, 2.11, 12.58], [0.0, 0.0, 9.707], [0.0, 2.11, 6.936]]}}, {"contact_thickness": "5 planes", "contact_strains": [-0.0036, -0.0036], "area_A2": 11.57, "weight": 0.5, "values": {"electron_barrier_eV": 1.38, "hole_barrier_eV": 1.083, "work_function_of_slab_underside_eV": 3.35, "vacuum_level_change_on_adding_sheet_eV": 3.007, "rigid_work_of_separation_J_per_m2": 9.262, "spacing_between_outer_planes_A": 1.449}, "largest_force_eV_per_A": 0.03, "structure_from_learned_potential": {"cell_A": [[3.655, 0.0, 0.0], [-1.828, 3.165, 0.0], [0.0, 0.0, 31.817]], "symbols": ["Sn", "S", "S", "Y", "Y", "Y", "Y", "Y"], "positions_A": [[1.837, 1.045, 23.353], [1.834, 3.157, 24.817], [3.658, 2.102, 20.054], [0.001, -0.007, 18.609], [0.0, 2.11, 15.447], [0.0, 0.0, 12.618], [0.0, 2.11, 9.738], [0.0, 0.0, 7.0]]}, "structure_after_dft": {"cell_A": [[3.655, 0.0, 0.0], [-1.828, 3.165, 0.0], [0.0, 0.0, 31.817]], "symbols": ["Sn", "S", "S", "Y", "Y", "Y", "Y", "Y"], "positions_A": [[1.836, 1.048, 23.341], [1.836, 3.158, 24.811], [3.656, 2.107, 20.13], [0.001, -0.004, 18.681], [0.0, 2.11, 15.464], [0.0, 0.0, 12.584], [0.0, 2.11, 9.727], [0.0, 0.0, 6.92]]}}], "notes_on_the_results": {"notes": ["a bond in the sheet has changed by over 10%, so the barriers only say where the free sheet's edges would lie"]}, "run_times": ["starting structure from the learned potential PET-MAD, 2 runs (7 to 8 atoms): 15 to 23 s each on 16 vCPUs (AMD EPYC).", "r²SCAN+rVV10 relaxation in our DFT code, 2 runs (7 to 8 atoms): 25 to 29 s each on 16 vCPUs (AMD EPYC).", "r²SCAN+rVV10 single point in our DFT code, 2 runs (7 to 8 atoms): 22 to 23 s each on 16 vCPUs (AMD EPYC).", "r²SCAN+rVV10 single points on the whole and its two parts in our DFT code, 2 runs (7 to 8 atoms): 27 to 33 s each on 16 vCPUs (AMD EPYC, Intel Xeon)."]}